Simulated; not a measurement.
{"material": "amorphous Ge₃₄Se₅₀Te₁₆", "nominal_atomic_percent": {"Ge": 34.0, "Se": 50.0, "Te": 16.0}, "how_its_cells_were_made": "A learned potential (a NEP) cooled 6 melts of about 100 atoms (starting temperature 1200 K) at 0.7 K/ps, under 0.3 GPa, and another, PET-MAD, annealed them. VASP, in r²SCAN+rVV10 without spin, then relaxed each glass's atoms and volume at 0 K. The melts were cooled under a load, which was chosen to bring six trial glasses near their measured densities. So fast a quench leaves more disorder than a real glass has, and the composition may really crystallise or unmix.", "cell": "Number 5 of 6. One cell's values scatter about the glass's.", "atoms_in_the_cell": {"Ge": 34, "Se": 50, "Te": 16}, "structure": {"method": "A learned potential's quench, last relaxed in r²SCAN+rVV10 by our DFT code.", "cubic_cell_side_angstrom": 14.547, "positions_angstrom": {"Ge": [[5.97, 8.31, 12.41], [9.73, 3.57, 3.99], [13.32, 13.16, 5.42], [10.57, 3.68, 12.55], [9.24, 0.45, 12.63], [5.68, 12.18, 6.0], [6.81, 2.28, 1.29], [11.55, 5.92, 9.69], [2.49, 3.47, 2.29], [0.43, 10.48, 6.75], [3.07, 1.71, 10.24], [2.09, 9.97, 12.51], [10.75, 10.57, 12.22], [12.29, 4.13, 1.2], [11.87, 10.63, 3.37], [0.38, 0.55, 7.98], [12.27, 7.13, 4.96], [7.55, 7.9, 8.77], [7.78, 0.77, 5.58], [8.39, 6.5, 5.51], [1.55, 12.95, 0.11], [9.24, 6.12, 10.56], [7.69, 13.67, 8.86], [3.88, 10.04, 0.49], [3.94, 8.94, 6.2], [5.12, 6.11, 3.58], [14.51, 3.43, 10.14], [5.61, 0.65, 12.31], [3.82, 8.05, 9.73], [13.1, 7.48, 2.58], [1.61, 6.62, 4.33], [7.09, 12.52, 2.37], [4.54, 0.44, 3.76], [9.77, 11.46, 0.48]], "Se": [[0.13, 7.58, 5.88], [8.8, 13.54, 1.0], [3.0, 11.89, 1.68], [7.48, 13.68, 11.23], [2.57, 1.44, 7.92], [9.57, 1.21, 4.09], [11.66, 9.48, 5.4], [11.96, 6.44, 0.68], [9.7, 10.16, 2.45], [3.32, 8.29, 3.94], [0.36, 12.75, 8.56], [7.37, 5.55, 9.19], [0.5, 11.77, 4.67], [0.56, 6.16, 2.28], [3.5, 7.01, 7.59], [13.5, 1.33, 9.74], [10.04, 2.14, 10.89], [8.68, 10.16, 13.34], [14.31, 13.55, 1.56], [5.33, 2.26, 10.46], [2.91, 10.8, 7.09], [12.09, 3.73, 3.55], [10.71, 12.29, 10.55], [5.84, 7.1, 0.07], [12.5, 8.96, 11.8], [13.54, 9.74, 1.9], [7.78, 12.95, 5.03], [3.8, 13.02, 4.85], [5.48, 13.2, 8.15], [0.6, 11.79, 12.81], [11.87, 11.78, 13.97], [8.9, 8.45, 10.65], [9.11, 5.51, 12.81], [2.41, 1.14, 3.11], [4.37, 6.65, 11.51], [4.39, 10.67, 12.76], [10.5, 2.85, 0.21], [11.6, 13.0, 3.78], [9.1, 8.22, 6.98], [5.72, 14.53, 1.71], [9.23, 4.32, 6.18], [8.47, 1.13, 7.84], [14.06, 0.88, 5.79], [7.41, 2.11, 13.42], [5.76, 1.96, 5.15], [9.14, 6.98, 3.34], [6.1, 9.85, 5.6], [2.01, 3.56, 11.31], [2.42, 14.24, 11.3], [6.1, 6.2, 5.84]], "Te": [[12.9, 4.88, 11.79], [9.27, 11.57, 8.57], [8.04, 4.74, 2.38], [4.6, 3.61, 0.65], [12.38, 8.38, 9.36], [12.18, 4.63, 7.54], [3.14, 4.54, 4.82], [2.01, 8.3, 14.48], [13.04, 0.44, 14.48], [6.15, 9.19, 1.46], [5.74, 9.74, 9.28], [0.28, 5.05, 8.17], [12.46, 12.49, 7.8], [1.51, 9.13, 10.16], [14.4, 2.85, 0.21], [2.62, 0.62, 13.71]]}}, "density": {"method": "The volume that VASP's r²SCAN+rVV10 gave after the learned potential's quench.", "known_error": "It was about 4% under the measured density in 32 chalcogenide glasses and films.", "g_per_cm3": 4.56}, "thermal_conductivity": {"method": "Calculated by the harmonic theory of Allen and Feldman, in r²SCAN+rVV10 without spin, by our plane-wave PAW DFT code. That relaxed the cell's atoms again at its volume, to 0.003 eV/Å, and found its force constants by perturbation theory, at 300 eV and Γ. They were interpolated to 4×4×4 wavevectors, with the long-ranged forces of the Born charges. A mode's diffusivity sums its couplings to the others by the heat flux, and we gave that sum's delta function a Gaussian's standard deviation of 0.37 meV, which is four spacings of the lower half of the modes. The modes have Bose–Einstein statistics, and the structure is frozen at every temperature. Anharmonicity, the long free paths of sound waves, any electrons' heat and a film's interfaces are left out.", "known_error": "It usually reads low, and it failed its check on changes. For about 35 chalcogenide glasses and films at room temperature, it gave a median of about 0.75 of the measured value, and 0.6 to 1.15 for eight in ten. Most bulk selenides read about 0.7, as did Ge₂Sb₂Te₅, the best-measured film, while one laboratory's films and two Te-rich glasses mostly read high. It followed the changes among bulk Ge–Ga–Se glasses, but among like tellurides it did worse than assuming none. Other temperatures are unchecked, and many such glasses soften or crystallise below 600 K.", "at_300_k_w_per_m_k": 0.143, "along_x_y_and_z_at_300_k_w_per_m_k": [0.139, 0.137, 0.154], "by_temperature_w_per_m_k": {"100 K": 0.129, "150 K": 0.137, "200 K": 0.14, "250 K": 0.142, "300 K": 0.143, "400 K": 0.144, "500 K": 0.144, "600 K": 0.145}}, "dielectric_response": {"method": "Perturbation theory in r²SCAN+rVV10 by our DFT code, on one shifted k-point, with the ions' part from the harmonic modes at Γ. One soft mode can dominate that part in a cell.", "known_error": "These weren't checked against measurements, and defect levels in a quenched cell's gap can inflate them. In 99 chalcogenide cells the electronic constant was a median 6% above that of a method in VASP, and the static one 9%.", "electronic_dielectric_constant": 8.41, "static_dielectric_constant": 13.4, "mean_born_charges_e": {"Ge": 2.35, "Se": -1.51, "Te": -0.27}}, "run_times": ["r²SCAN+rVV10 relaxation, perturbation theory with a field and Allen–Feldman sums in our DFT code (100 atoms): 987 s on 16 vCPUs (AMD EPYC)."]}